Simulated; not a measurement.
{"formula": "CaLaPd10", "space_group": "Pmmm", "property": "orbital make-up of the electronic states", "method": {"name": "r²SCAN, with Löwdin's projections of the states", "program": "our DFT code", "known_error": "In our tests on 61 crystals, our DFT code and VASP agreed within 0.05 eV on a centre and 1 point on a share nine times in ten, but another choice of orbitals often changes a share by 10 to 60% of itself, and typically moves a centre by 0.1 eV, or by 0.3 for an early metal's d and 0.7 for a metal's p."}, "notes": ["Our DFT code projects the states on free atoms' orbitals, made orthogonal by Löwdin's method, and our own script averages over energy, so counts and shares are approximate.", "A shell's centre is the mean energy of the middle 80% of its filled states, over all its element's atoms, and its marks are the means around their 10% and 90% points. Its count includes its share of the bonds, so a formally empty shell has one too.", "Energies are from the Fermi level, and states are counted down to −12 eV, or −17 for La 5d. A shell may have gaps between its marks, so its centre is a mean and needn't be a level. Weight in a distant band can pull a mark far out, and the centre too.", "Densities of states are of both spins, and are converged to about 5%, except beside narrow peaks and in dips. Those at the Fermi level are averaged over about 0.1 eV, so beside a steep edge they take in its tail.", "The rest of the states lies in shells that aren't named, such as most elements' outer s, or in no orbital, as between the atoms. Most metals' empty p shells aren't projected on, so their neighbours' counts and shares take in part of that weight.", "The empty d shell of Ca is projected on for the shares, and not for the counts.", "The d shells of Ca and La are wide enough to take in part of the neighbours' states, so their weight in the filled states and at the Fermi level can be too high.", "The f shell of La is empty in the free atom, so its count is mixed in from other states, and its weight in the filled states and at the Fermi level depends much on the projection."], "values": {"filled_shells": {"La 5d": {"electrons_per_atom": 1.8, "centre_eV": -2.7, "lower_mark_eV": -4.5, "upper_mark_eV": -0.7}, "La 4f": {"electrons_per_atom": 0.2, "centre_eV": -2.05, "lower_mark_eV": -4.0, "upper_mark_eV": -0.6}, "Pd 4d": {"electrons_per_atom": 9.3, "centre_eV": -2.6, "lower_mark_eV": -4.4, "upper_mark_eV": -0.9}}, "states_at_the_fermi_level_per_eV_per_atom": 0.97, "mean_states_per_eV_per_atom_in_ranges_from_the_fermi_level": {"−1.5 to 0 eV": 1.57, "−0.3 to 0 eV": 0.87, "0 to 0.3 eV": 0.74, "0 to 1.5 eV": 0.38}, "shares_at_the_fermi_level_percent": {"Pd 4d": 86, "La 5d": 2, "Ca 3d": 1, "the rest": 10}, "states_at_the_fermi_level_per_eV_per_atom_of_its_element": {"Ca 3d": 0.13, "La 5d": 0.24, "La 4f": 0.032, "Pd 4d": 1.0}}, "structure": {"cell": {"a": 4.445, "b": 5.326, "c": 9.21}, "sites": [["Ca", "1a", 0, 0, 0], ["La", "1g", 0, 0.5, 0.5], ["Pd", "1d", 0.5, 0, 0.5], ["Pd", "1f", 0.5, 0.5, 0], ["Pd", "2q", 0, 0, 0.3319], ["Pd", "2r", 0, 0.5, 0.1658], ["Pd", "4v", 0.5, 0.2504, 0.2498]], "relaxed_in": "r²SCAN", "starting_structure": "a calculated one from the Alexandria database"}, "ground_state": {"method": "r²SCAN", "program": "our DFT code", "energy_above_hull_meV_per_atom": 3, "magnetic_order": "none"}, "notes_on_the_results": {"notes": ["Within 1.5 eV of the Fermi level the density of states, per eV and atom and averaged over about 0.1 eV, is highest (3.17) at −1.35 eV. Within 1.5 eV of the Fermi level it is lowest (0.28) at +0.70 eV."]}, "run_times": {"this_property": ["Our DFT code, r²SCAN single point with density of states, 2 runs (12 atoms, 224 k-points, 1,365-point k-mesh for the density of states): 37 to 42 s each on 16 vCPUs (AMD EPYC).", "Of these, the runs added for the analysis of the shells (methods run: r²SCAN) used 11 vCPU-minutes.", "Of these, the runs added for the analysis of the Fermi level (methods run: r²SCAN) used 9.9 vCPU-minutes.", "A calculation may also rest on runs that weren't added for it."]}}